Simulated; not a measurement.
{"step": "SiH2CH3* → SiHCH3* + H*", "face": "ZrSi₂(021)", "about": "Part of a network of reactions for the thermal atomic layer deposition of ZrSi2 on itself. The slab was cut from the crystal at rev-vdW-DF2's lattice (a = 3.698, b = 14.789, c = 3.674 Å), and is 8.9 Å thick, with its lowest 56% of atoms held and Si outermost. In rev-vdW-DF2 it had the lowest surface energy, by only 2.8%, of 36 endings of 9 low-index faces that aren't polar, each in its smallest cell, at chemical potentials midway between those of the film's equilibria with its two neighbouring solids. In rev-vdW-DF2's tests of this slab with Cl, CO and an adatom, a finer k-mesh than the energies' moved an energy of adsorption by up to 0.02 eV (1.3%), a wider cell (where the site was the same) by 0.03 eV (2.3%), and more held layers by 0.10 eV (7.1%), where the percentages are of those energies' mean size. By rev-vdW-DF2's static energies this ending would take up more Si even at the film's Si-poor limit, so a lone fragment here binds to a face that would probably be partly covered.", "method": "Plane-wave PAW DFT in our DFT code. rev-vdW-DF2 made the structures and vibrations, from starts that learned potentials proposed, and r²SCAN+rVV10, optB88-vdW and RPBE are single points on those structures. optB88-vdW is close kin to rev-vdW-DF2, so their agreement shows little, and RPBE has no dispersion, so it binds large fragments too weakly. A star marks what is adsorbed. Each fragment is alone in its cell on a clean face, where a film that grows is crowded and rough. Energies are electronic, with no zero-point energy unless they say so. The slab is Zr18Si36, with its lowest 30 atoms held, in a cell of 0.92 nm² by 25 Å, with a dipole correction. Its k-mesh is 2×2 shifted for structures and 3×3 for energies, which are extrapolated from a Gaussian smearing of 0.2 eV. Each energy had a search for lower electronic states. rev-vdW-DF2's also tested for a magnet, and the other methods have spin only where it found one. Wavenumbers are with the slab held still, so by the reduced mass the stretch of a bond to one of its atoms is too low, by up to about half where that atom is much the lighter. Reactants and products are each at their lowest found, and apart, from runs that aren't among those timed here. Atoms count as bonded within 1.22 times the sum of their covalent radii plus 0.1 Å, and hollows of different stacking aren't told apart.", "search": "The learned potential PET-MAD began 18 scans and 40 guesses with the bonds half made, and refined the lowest, which it also tried at 24 other places. Another learned potential climbed from 32 copies of the lowest tops. DFT tried 3 of the lowest paths, and a lower one may exist. Moves between sites and conformers are taken to be faster than the step. One calculator jumped between all these structures, which is the likely cause of any warning on its trajectory's energy.", "known_errors": ["Against 15 barriers of small molecules on Ru, Rh, Ir and NiAl, derived from measurements (three are those of functionals that match molecular beams, one of them RPBE), the mean absolute error was 0.41 eV (46% of the mean size) in rev-vdW-DF2, 0.50 (55%) in r²SCAN+rVV10, 0.35 (39%) in optB88-vdW and 0.16 (18%) in RPBE. On average rev-vdW-DF2 put the 7 from the gas 0.56 eV (77%) too low, the 5 splittings on the surface 0.29 eV (31%) too low and the 3 recombinations 0.28 eV (22%) too high. In rev-vdW-DF2, 29 differences between them of over 0.2 eV (0.87 on average) were 58% off, and 86% had the right sign. So rev-vdW-DF2 missed our pass mark (0.2 eV and 25%, with differences under 50% off and 85% right in sign). RPBE met it. Trends between faces are barely tested. No measured case had a halogen, a precursor or a large ligand, or was on Mo or a silicide.", "A random 162 steps were searched again on PET-MAD alone, about three times as hard and from another seed. In rev-vdW-DF2 its top was over 0.1 eV lower (about 14% of a typical barrier) in 24, and that much higher in 11. Only 10 of the lower ones were converged saddles that lead to the products, and those were at most 0.5 eV lower.", "As a test of the program alone, VASP made r²SCAN+rVV10 single points on the same structures for 1099 steps of smaller fragments without spin. Its barriers differed from our DFT code's by a mean 0.004 eV (0.6% of their mean size), and by at most 0.03."], "outcome": "The top is a saddle that was converged on DFT's forces, with a negative curvature along its mode. DFT relaxations from its two sides gave the structures before and after it. Those could stop at 0.05 eV/Å, so either may be a shelf and no true minimum.", "top_above_the_reactants_eV": {"rev-vdW-DF2": 0.46, "r²SCAN+rVV10": 0.48, "optB88-vdW": 0.57, "RPBE": 0.52, "range": "0.11 eV, 22% of their mean size (0.11 eV without RPBE)"}, "reaction_energy_eV": {"rev-vdW-DF2": -0.29, "r²SCAN+rVV10": -0.39, "optB88-vdW": -0.19, "RPBE": -0.26, "range": "0.20 eV, 71% of their mean size (0.20 eV without RPBE)", "signs": "agree"}, "rates": {"about": "By transition-state theory, at kT/h over the highest in free energy of the top and the two sides, with no tunnelling, diffusion or count of equivalent paths. Where two fragments meet, a constant is per site, and is to be multiplied by both coverages. The adsorbate's atoms vibrate harmonically on a rigid slab, with imaginary modes and those under 50 cm⁻¹ raised to that, which understates the entropy of what is loosely bound.", "°C": [200, 300, 400], "forward": {"rev-vdW-DF2_zero_point_change_to_the_top_eV": -0.1, "rev-vdW-DF2_prefactor_over_the_top_at_300_°C_per_s": "6.8e+12", "log10_rate_constant_per_s": {"rev-vdW-DF2": [8.9, 9.7, 10.2], "r²SCAN+rVV10": [8.8, 9.5, 10.1], "optB88-vdW": [7.8, 8.7, 9.4], "RPBE": [8.4, 9.2, 9.8], "range": [1.1, 1.0, 0.8], "range_without_RPBE": [1.1, 1.0, 0.8]}}, "backward": {"rev-vdW-DF2_zero_point_change_to_the_top_eV": -0.06, "rev-vdW-DF2_prefactor_over_the_top_at_300_°C_per_s": "1.1e+13", "log10_rate_constant_per_s": {"rev-vdW-DF2": [5.7, 7.0, 7.9], "r²SCAN+rVV10": [4.4, 5.9, 7.0], "optB88-vdW": [5.6, 7.0, 7.9], "RPBE": [5.4, 6.8, 7.7], "range": [1.3, 1.1, 0.9], "range_without_RPBE": [1.3, 1.1, 0.9]}}}, "in_rev-vdW-DF2": {"apart": {"SiH2CH3*": "Si to 1 Si and 1 Zr; H to 1 Zr", "SiHCH3*": "Si to 2 Si and 2 Zr; H to 1 Zr", "H*": "H to 1 Si and 1 Zr"}, "along_the_path": {"before": {"eV_against_the_top_on_the_structures_mesh": -0.17, "parting_Si5–H6_Å": 1.71, "bonded": "Si to 2 Si and 2 Zr; H to 1 Zr (×2)"}, "top": {"eV_against_the_top_on_the_structures_mesh": 0.0, "parting_Si5–H6_Å": 2.18, "bonded": "Si to 2 Si and 2 Zr; H to 1 Zr (×2)"}, "after": {"eV_against_the_top_on_the_structures_mesh": -0.2, "parting_Si5–H6_Å": 2.88, "bonded": "Si to 2 Si and 2 Zr; H to 1 Si and 1 Zr; H to 1 Zr"}}, "at_the_top": {"bonds_to_the_slab_Å": {"Si5–Si(s)": [2.31, 2.41], "Si5–Zr(s)": [2.87, 2.89], "H6–Zr(s)": [1.98], "H7–Zr(s)": [2.08]}, "own_bonds_Å": {"C1–H2": 1.1, "C1–H3": 1.1, "C1–H4": 1.1, "C1–Si5": 1.88, "Si5–H7": 1.64}, "bader_charge_e": -0.44, "bader_charges_e": {"C1": -0.7, "H2": 0.04, "H3": 0.04, "H4": 0.03, "Si5": 1.17, "H6": -0.41, "H7": -0.61}, "work_function_eV": {"clean": 4.95, "with_it": 4.33}, "d_band_centre_of_the_bonded_atoms_when_clean_eV": 1.29, "largest_move_of_a_slab_atom_Å": 0.17, "wavenumbers_cm-1": "626i 64 105 116 191 239 294 564 620 698 763 767 1190 1224 1325 1399 1401 1406 2953 3037 3044", "structure_Å": "C1 0.00 0.00 2.79; H2 0.34 1.02 3.03; H3 -1.03 -0.13 3.15; H4 0.66 -0.73 3.29; Si5 0.04 -0.25 0.93; H6 0.83 1.75 0.54; H7 -0.80 -1.65 0.80; Zr(s) 1.39 1.10 -1.24; Zr(s) -0.66 -2.00 -1.24; Si(s) -1.47 0.78 -0.49; Si(s) 1.95 -1.44 0.08"}}, "run_times": ["a search for a fragment's poses with the learned potential PET-MAD (61 atoms): 136 s on 16 vCPUs (AMD EPYC).", "a search for a step's saddles with the learned potential PET-MAD (61 atoms): 278 s on 16 vCPUs (Intel Xeon).", "rev-vdW-DF2 search for a saddle and its ends in our DFT code, with the learned potential PET-MAD choosing the steps, 2 runs (61 atoms): 128 to 402 s each on 16 vCPUs (Intel Xeon).", "rev-vdW-DF2 relaxation of a slab in our DFT code (54 atoms): 18 s on 16 vCPUs (AMD EPYC).", "rev-vdW-DF2 single point on a slab in our DFT code, with a search for lower electronic states, 3 runs (54 to 61 atoms): 11 to 688 s each on 16 vCPUs (AMD EPYC, Intel Xeon).", "r²SCAN+rVV10 single point on a slab in our DFT code, with a search for lower electronic states, 2 runs (54 to 61 atoms): 77 to 105 s each on 16 vCPUs (Intel Xeon).", "optB88-vdW single point on a slab in our DFT code, with a search for lower electronic states, 2 runs (54 to 61 atoms): 33 to 50 s each on 16 vCPUs (AMD EPYC, Intel Xeon).", "RPBE single point on a slab in our DFT code, with a search for lower electronic states, 2 runs (54 to 61 atoms): 15 to 16 s each on 16 vCPUs (AMD EPYC).", "searches for saddles and their ends with a learned potential, and not DFT (61 atoms): 19 s on one shared H100.", "rev-vdW-DF2 force constants of an adsorbate by finite differences in our DFT code, 2 runs (61 atoms): 185 to 213 s each on 16 vCPUs (AMD EPYC, Intel Xeon)."]}